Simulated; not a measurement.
{"formula": "AgInSeS", "space_group": "Cc", "property": "point defect", "of": {"defect": "Mg on In's site"}, "method": {"name": "r²SCAN+rVV10 supercell at one k-point, searched from several starting structures in PBEsol, corrected for its size, and set against HSE06's band edges", "program": "VASP 6.6.1, with our DFT code for the band edges and the permittivity, and pydefect 0.10.1 for the correction", "known_error": "Twenty-four acceptors' levels were 0.26 eV from measured ones on average, and mostly too deep; formation energies were 0.5 eV off for Schottky and Frenkel pairs, nearly all in halides, and a like calculation of neutral oxygen vacancies was 0.8 eV off."}, "notes": ["Charges from +1 to −1 were calculated, in a supercell of 48 atoms whose images lie 11.1 Å apart. There, at one mean-value k-point, away from Γ, VASP relaxed eight defect structures with PBEsol, and then, with r²SCAN+rVV10, the best at each charge that the defect held. A relaxation stops, often at its first step in the second functional, once it is predicted to gain under 4 meV more in the first or 8 meV in the second, and that gain is counted. One that runs out of steps may have up to 50 meV left. The size correction (after Kumagai and Oba) uses a static permittivity of 10.2 to 11.0 by axis.", "Only the nearest neighbours are listed, so longer bonds may be left out.", "The remaining notes are on the crystal's structure and ground state.", "r²SCAN+rVV10 puts Cu's and Ag's filled d levels too high, so such a compound's gap is typically 0.6 to 1.1 eV too narrow, and can close."], "caution": "Some of these results are doubtful; see the notes after them.", "values": {"stable_charges": null, "transition_levels": null, "formation_energy_with_fermi_level_at_valence_band_top_eV": null, "formation_energy_with_fermi_level_in_mid_gap_eV": null}, "structure": {"cell": {"a": 8.453, "b": 8.481, "c": 7.111, "beta": 126.01}, "sites": [["Ag", "4a", 0, 0.1519, 0], ["In", "4a", 0.0113, 0.3753, 0.504], ["Se", "4a", 0.1328, 0.1187, 0.746], ["S", "4a", 0.1329, 0.3884, 0.2602]], "relaxed_in": "r²SCAN+rVV10", "starting_structure": "a calculated one from the Open Quantum Materials Database"}, "ground_state": {"method": "r²SCAN+rVV10", "program": "our DFT code", "energy_above_hull_meV_per_atom": 5, "magnetic_order": "none"}, "notes_on_the_results": {"notes": ["The band edges are HSE06's, by our DFT code, 1.2 eV apart. Aligned by the mean electrostatic potential, HSE06's valence-band top lies 0.39 eV below r²SCAN+rVV10's, and its conduction-band bottom 0.23 eV above r²SCAN+rVV10's, whose gap is 0.60 eV with the supercell's settings. Unless it is said below, a deep level stays put while those edges move, so its depth changes by that edge's shift.", "The defect's levels aren't settled, since at a charge of 0 the whole cell rearranged. Started from the same rearrangement, the perfect supercell gains nothing that matters in PBEsol, so the rearrangement is the defect's own, and reaches too far for this cell.", "The study goes on without counting those runs of the defect, so none of the numbers below is settled. That leaves no calculated state at a charge of 0, though one there may be stable. It may lie far lower, so any formation energy below may be far too high, and any charge beyond those that were calculated is a guess. As the Fermi level rises through the gap, the defect's charge goes from 0 to −1. (0/−1) isn't settled: at a charge of 0, a state that holds its hole may be missing. It isn't known whether the defect can turn positive.", "At a charge of −1, it has 2 S at 2.41 Å and 2 Se at 2.54 Å, where In had 2 S at 2.49 Å and 2 Se at 2.59 Å.", "Formation energy, not settled: 0.72 eV with the Fermi level in mid-gap (1.28 eV or less at the valence-band top and 0.11 eV at the conduction-band bottom), under the conditions of growth that favour the defect most, with chemical potentials, counted from the elements at 0 K, of −3.22 eV for Mg and −1.73 eV for In, in equilibrium with solid Ag₂Se from the Materials Project, solid AgSe₂ (structure by analogy) and solid MgS from the Materials Project. These energies put the crystal 5 meV per atom above its competing phases of other formulas, which is within the functional's error, so it is taken as level with them, which narrows the chemical potentials' range or fixes them.", "At a charge of 0 and −1 at least one starting structure didn't settle, or rearranged the whole cell, and is left out.", "These further numbers aren't settled. With a calculated band mass of 0.43 free-electron masses, a hydrogen-like model would bind the hole at a charge of 0 by roughly 0.053 eV."]}, "run_times": {"this_property": ["Our DFT code, r²SCAN single point, 2 runs (8 atoms): 11 s (48 k-points) and 23 s (200 k-points) on 4 vCPUs (AMD EPYC).", "Our DFT code, r²SCAN single point with band energies (8 atoms, 120 k-points, bands at 172 k-points): 20 s on 16 vCPUs (AMD EPYC).", "Our DFT code, r²SCAN single point with band energies, 2 runs (8 atoms): 12 s (100 k-points, bands at 4 k-points) and 19 s (120 k-points, bands at 5 k-points) on 4 vCPUs (AMD EPYC).", "Our DFT code, HSE06 single point with band energies (8 atoms, 75 k-points, bands at 1 k-point): 78 s on 16 vCPUs (AMD EPYC).", "Our DFT code, r²SCAN DFPT Γ-point phonons, permittivity and Born charges with their ground state (8 atoms, 200 k-points, further k-points of its own for the field's response): 2.6 min on 16 vCPUs (AMD EPYC).", "pydefect, finite-size charge corrections, 7 runs: 2 to 3 s each on 4 vCPUs, summing to 18 s.", "Its runs, timed or not, include those on the perfect crystal, and any on an element, but not those behind its hull of competing phases."]}}